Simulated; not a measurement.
{"formula": "HfVFe4", "space_group": "F-43m", "property": "magnetocrystalline anisotropy and orbital moments", "method": {"name": "r²SCAN with spin–orbit coupling, by second variation with a local stand-in for r²SCAN's exchange–correlation kernel in the spins' response", "program": "dft", "known_error": "We haven't tested its orbital moments against measurements."}, "notes": ["Orbital moments are means over a site's atoms, within atomic spheres, in second variation, and positive where parallel to the atom's spin.", "The finest k-mesh has 512 points, with 57 empty bands and a smearing of 0.1 eV.", "The remaining notes are on the crystal's structure and ground state.", "r²SCAN puts the magnetic metals Cr, Fe and Co too low in energy beside many of their compounds, so one that has been made can seem unstable, most of all where that element is among its competing phases.", "r²SCAN can give a metal moments that are too large, or that the real one lacks, and can choose the wrong order."], "structure": {"cell": {"a": 6.891}, "sites": [["Hf", "4a", 0, 0, 0], ["V", "4c", 0.25, 0.25, 0.25], ["Fe", "16e", 0.6245, 0.6245, 0.6245]], "relaxed_in": "r²SCAN", "starting_structure": "a calculated one from the Alexandria database"}, "values": {"anisotropy_constant_MJ_per_m3": null, "spin_magnetisation_T": 0.9, "orbital_moments_μB": {"spins along a": {"Hf": -0.023, "V": -0.076, "Fe": 0.048}}}, "ground_state": {"method": "r²SCAN", "program": "dft", "energy_above_hull_meV_per_atom": 83, "magnetic_order": "ferrimagnetic"}, "notes_on_the_results": {"notes": ["In the calculated order, spins are parallel out to 2.45 Å, and opposed in all of the Fe–V pairs at 2.86 Å. The real crystal's pattern can be another.", "Spin–orbit coupling is added to the collinear state by second variation. In r²SCAN the spin moments within atomic spheres are Hf −0.41, V −2.19, Fe 2.48 μB.", "The crystal and its order are cubic, so to second order in the coupling no direction is favoured. The fourth-order constant that is left isn't calculated. In a metal it is usually some hundredths of a MJ/m³, but can be much more where an atom has a large orbital moment."]}, "run_times": {"this_property": ["r²SCAN single point with force-theorem magnetic anisotropy (6 atoms, 8×8×8 k-mesh, spin-polarised): 96 s on 4 vCPUs (Intel Xeon)."]}}